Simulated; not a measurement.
{"material": "amorphous Ge₆Se₅₆Te₃₈", "family": "infrared chalcogenide glasses", "design": {"base": "Se", "second": "Te", "second_percent": 38, "third": "Ge", "third_percent": 6, "fourth": null, "fourth_percent": 0}, "nominal_atomic_percent": {"Ge": 6.0, "Se": 56.0, "Te": 38.0}, "method": "A learned potential (a NEP) made 4 melts of about 100 atoms at 1400 K. The DFT code then cooled them on r²SCAN+rVV10's own forces, from 1200 to 300 K at 14 K/ps under 0.3 GPa, at Γ, with large-core PAW datasets, a cutoff of 300 eV, a smearing of 0.15 eV, steps of 10 fs and a loose convergence of the electrons. It then relaxed the atoms and the volume at 0 K, with its usual datasets. The load was chosen to bring six trial glasses near their measured densities when a learned potential cooled them. So fast a quench leaves more disorder than a real glass has, and the composition may really crystallise or unmix. The DFT code calculated the cells in r²SCAN+rVV10 at Γ, without spin. A cell counts as relaxed if no force is over 0.15 eV/Å. A learned potential proposes how the ions follow a strain or a field, and directions in which it slides are pinned. That can leave one cell's modulus a fifth too high. The moduli are Voigt's averages, an upper bound. Neighbours are counted within 0.4 Å of the sum of their covalent radii but not across four-membered rings, and their means are over the atoms. The mean bond length averages each kind of bond's median. The formation energy is from the elements' crystals, in the same build and at the same cutoff but on their own k-meshes, with no correction. The electrons' responses are plain r²SCAN's. ε∞ and the Born charges are by perturbation theory, on a shifted 2×2×2 mesh. The spectrum is the DFT code's, of independent electrons on a 2×2×2 mesh, with the empty bands raised by HSE06's shift. Tauc's line is fitted where α is 100,000 to 400,000 per cm. The index is at 1550 nm, from that spectrum alone. The index leaves out the defects' absorption, below the Tauc gap or under 0.25 eV in r²SCAN. From that cut up to the foot of the range of Tauc's fit, or to 0.2 eV above the cut if that is higher, ε₂ is capped by a curve of Tauc's form, (1 − cut/E)², which is scaled to meet the spectrum there, so that ε₂ falls to zero with no step. That shape is a choice. The index's standard error holds the cut and the cap still. A nearly gapless cell's index can be a fifth from the others'. In plain r²SCAN the mean gap of the cells is 0.86 eV at Γ, but 0.71 eV on the spectrum's mesh, so a gap at Γ can overstate a cell's band gap.", "check_against_measurements": "None of these values has been checked against measurements.", "density_g_per_cm3": {"mean": 4.892, "standard_error": 0.037, "cells": 4}, "youngs_modulus_gpa": null, "refractive_index": {"mean": 3.201, "standard_error": 0.061, "cells": 4}, "static_dielectric_constant": {"mean": 15.985, "standard_error": 1.407, "cells": 4}, "tauc_gap_ev": {"mean": 1.144, "standard_error": 0.031, "cells": 4}, "mean_coordination": {"mean": 2.19, "standard_error": 0.03, "cells": 4}, "mean_bond_length_angstrom": {"mean": 2.531, "standard_error": 0.006, "cells": 4}, "formation_energy_ev_per_atom": {"mean": 0.035, "standard_error": 0.002, "cells": 4}, "reuss_lower_bound_on_youngs_modulus_gpa": null, "neighbours": {"Ge": {"Se": {"number": 3.583, "median_distance_angstrom": 2.386}, "Te": {"number": 0.333, "median_distance_angstrom": 2.6}}, "Se": {"Ge": {"number": 0.384, "median_distance_angstrom": 2.386}, "Se": {"number": 0.696, "median_distance_angstrom": 2.369}, "Te": {"number": 0.924, "median_distance_angstrom": 2.575}}, "Te": {"Ge": {"number": 0.053, "median_distance_angstrom": 2.6}, "Se": {"number": 1.362, "median_distance_angstrom": 2.575}, "Te": {"number": 0.776, "median_distance_angstrom": 2.794}}}, "spectrum": {"note": "Near and below the gap it includes the defect states that so fast a quench leaves. There one cell's transition can dominate, and so coarse a mesh can exaggerate it. Points that those lowest transitions dominate are left out.", "photon_energy_ev": [0.1, 1.1, 1.6, 2.1, 2.6, 3.1, 3.6, 4.1], "epsilon_2": [0.0, 0.382, 2.808, 7.516, 10.812, 12.019, 11.48, 9.055]}, "each_cells_hse06_gap_between_levels_at_gamma_ev": [1.339, 1.325, 0.907, 1.396], "hse06_shift_of_the_spectrum_ev": 0.446, "each_cells_refractive_index": [3.305, 3.106, 3.082, 3.305], "notes_on_the_results": {"why_null": "Values of youngs_modulus_gpa and reuss_lower_bound_on_youngs_modulus_gpa that aren't known to be sound are left out.", "remarks": ["HSE06's highest filled and lowest empty levels at Γ may be a defect's.", "HSE06's shift is how much further apart it puts the six levels on each side of the gap, on average, than r²SCAN does.", "Tauc's line is fitted to the cells' mean r²SCAN spectrum of independent electrons, raised by HSE06's shift, where α is 100,000 to 400,000 cm⁻¹.", "The cells that have a spectrum have a mean density of 4.892 g/cm³.", "The index depends on the place and the shape of its cut. With a linear ramp from 0.2 eV below the cut to 0.2 eV above it, in place of the cap, it would be 3.214."]}, "run_times": ["melt and quench on a learned NEP in LAMMPS, and an anneal on PET-MAD-S 1.6, of which only 4 hot melts are used here, 6 runs (100 atoms): 713 to 982 s each on 4 vCPUs (AMD EPYC, Intel Xeon).", "r²SCAN+rVV10 dynamics in the DFT code, for one of a quench's four stages, 16 runs (100 atoms): 165 to 288 s each on one H100.", "r²SCAN+rVV10 relaxation, 4 runs (100 atoms): 162 to 971 s each on 8 vCPUs (AMD EPYC, Intel Xeon).", "r²SCAN optical spectrum and HSE06 levels in the DFT code, 4 runs (100 atoms): 129 to 469 s each on 16 vCPUs (AMD EPYC, Intel Xeon).", "r²SCAN+rVV10 elastic constants in the DFT code, with the ions' moves proposed by the learned potential PET-MAD-S 1.6, 4 runs (100 atoms): 242 to 366 s each on 16 vCPUs (AMD EPYC).", "r²SCAN response to a field in the DFT code, 4 runs (100 atoms): 22 to 37 s each on one H100.", "r²SCAN+rVV10 force constants in the DFT code, along moves proposed by the learned potential PET-MAD-S 1.6, 4 runs (100 atoms): 156 to 201 s each on 16 vCPUs (AMD EPYC, Intel Xeon)."]}